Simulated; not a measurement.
{"formula": "MnV3O9", "space_group": "C2/c", "property": "effective masses", "method": {"name": "r²SCAN+U without spin–orbit coupling or phonons, as the bare bands' conductivity masses, averaged over each edge's carriers at 300 K", "program": "The DFT code and BoltzTraP2 26.3.1"}, "notes": ["A carrier's mass is the harmonic mean over directions.", "The distance to the next band is the least at one k-point, among the states within 0.1 eV of the edge.", "The moments are held in their order, which a real crystal may have lost at 300 K. Another order, even of nearly the same energy, can halve or double a heavy mass.", "Values are capped at 50 mₑ. A heavier mass is only rough, and the interpolation's noise can make it far too light.", "These masses can depend strongly on the U, and with the same U two codes differed by a quarter in one of our tests. Real carriers in such a crystal may hop as small polarons, which are left out.", "The remaining notes are on the crystal's structure and ground state.", "In our tests on oxides, the gap in r²SCAN with a U missed measured ones by 0.5 eV on average, and was about as often too wide as too narrow.", "r²SCAN+U can choose the wrong magnetic order, or give one to a crystal that really has none."], "caution": "Some of these results are doubtful; see the notes after them.", "structure": {"cell": {"a": 14.047, "b": 6.94, "c": 10.158, "beta": 127.87}, "sites": [["Mn", "4c", 0.25, 0.25, 0], ["V", "4e", 0, 0.4785, 0.25], ["V", "8f", 0.1234, 0.0982, 0.1901], ["O", "4a", 0, 0, 0], ["O", "8f", 0.0742, 0.3299, 0.2011], ["O", "8f", 0.103, 0.3851, 0.9133], ["O", "8f", 0.1595, 0.0418, 0.8504], ["O", "8f", 0.237, 0.1235, 0.1865]], "relaxed_in": "r²SCAN+U (U = 1.7 eV on Mn and 1 eV on V)", "starting_structure": "a calculated one from the Alexandria database"}, "values": {"electron_mass_mₑ": 16, "electron_masses_by_direction_mₑ": {"along b": 11, "at 4° from c": 13, "at 4° from the normal to the bc plane": 45}, "electron_density_of_states_mass_mₑ": 10, "effective_density_of_conduction_states_at_300_K_per_cm3": 8.1e+20, "distance_to_the_next_conduction_band_of_its_spin_eV": 0.0, "hole_mass_mₑ": 3.4, "hole_masses_by_direction_mₑ": {"along c": 1.7, "along b": 3.5, "normal to the bc plane": "over 50"}, "hole_density_of_states_mass_mₑ": 4.4, "effective_density_of_valence_states_at_300_K_per_cm3": 2.3e+20, "distance_to_the_next_valence_band_of_its_spin_eV": 0.27}, "ground_state": {"method": "r²SCAN+U", "program": "dft", "energy_above_hull_meV_per_atom": 10, "magnetic_order": "antiferromagnetic"}, "notes_on_the_results": {"notes": ["Holes: 1.72 mₑ along c, 3.46 along b and 760 normal to the bc plane, with a harmonic mean of 3.44. Their density-of-states mass, with all bands and valleys, is 4.36 mₑ. At the edge's own wavevector, the next band of its spin lies 0.59 eV lower. Among the states within 0.1 eV of the edge, that vertical distance falls to about 0.27 eV.", "The gap of these bands, 1.39 eV, is well under HSE06's, 2.66, but HSE06 can overstate the gaps of such compounds, so either may be the nearer.", "The magnetic cell is twice as large as the crystal's primitive cell. That folds the bands, so the next band can be the same one, brought from another wavevector."], "on_the_method": {"known_error": "We have no test on magnets or on bands as narrow as its electrons' and holes', whose masses depend strongly on the functional and the U, and whose real carriers often hop as small polarons."}}, "run_times": {"this_property": ["r²SCAN+U single point with band energies, 9 runs (52 atoms, 54 k-points, spin-polarised): from 78 s (bands at 1 k-point) to 4.2 min (bands at 160 k-points) on 16 vCPUs (AMD EPYC), summing to 28 min.", "BoltzTraP2, band interpolation and Boltzmann transport (52 atoms, 10 bands, 462 irreducible k-points): 14 s on 4 vCPUs (AMD EPYC).", "Together these used 7.6 vCPU-hours."]}}